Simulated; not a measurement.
{"material": "amorphous Zr₀.₉P₀.₁O₂.₀₅ on 4H-SiC", "family": "amorphous insulators on GaN and silicon carbide", "design": {"channel": "4H-SiC", "host": "Zr", "guest": "P", "share": 0.1, "nitrogen": 0}, "what": "one periodic stack of amorphous Zr₀.₉P₀.₁O₂.₀₅ and 4H-SiC(0001), with two interfaces", "formula": "Zr31C120H24O84P4Si120", "method": "Quenched from the melt with the learned potential PET-MAD, and partly relaxed in r²SCAN with the channel's inner planes held. The barriers use this stack's line-up, HSE06 edges for the channel, and dielectric-dependent PBE0 edges for the vibrating glass. The channel is two mirrored halves, whose backs are capped with hydrogen and face each other across a gap.", "check_against_measurements": {"summary": "Barriers for holes were compared with 18 photoemission values from three groups, mostly of simple oxides on GaN. A change of insulator within one group's values was 0.63 eV off, against 1.03 eV for predicting no change, but among the metal oxides alone it was hardly better than predicting no change. Barriers for electrons failed the same check (1.6 eV off, no better than no change), and oxynitrides, the interface's own dipole and the other properties are unchecked.", "properties": {"barrier for holes": {"bar": "missed, with an error in a change of 0.63 eV, where 0.5 was allowed and predicting no change gives 1.03", "least_change_taken_as_resolved": "0.65 eV"}}, "failed": {"barrier for electrons": "an error in a change of 1.63 eV, against a bar of 0.50 and 1.60 for predicting no change"}}, "known_limit": "Against 12 measured cases on GaN and SiC, ten of this method's conduction edges were within about 0.8 eV, as often high as low. MgO's was about 3 eV too low, and that of an oxide of Al and Ti 1.5 eV too high. So a change in the barrier for electrons between insulators was no better than predicting none.", "caveats": ["By our own rule, a cell is partly crystallised if its cations' strongest Bragg peak is over half a perfect crystal's. Glassy ones have 0.15 to 0.4 of it, and some lie between.", "The hybrid's gaps of these glasses can miss those of real films by about 2 eV either way. Silica's is 9.9 eV against a measured 8.9 (Afanas'ev and Stesmans, 2000), and MgO's barriers on GaN are 2.3 eV for holes and 0.1 for electrons, against a measured 1.2 and 2.8 (Supardan and colleagues, 2019)."], "quench_ps": 13.8, "partly_crystallised": false, "strongest_bragg_peak_of_the_cations": 0.233, "barriers_ev": {"electrons": 0.068, "holes": 2.591}, "r2scan_gap_at_one_k_point_ev": 2.13, "largest_force_left_ev_angstrom": 0.071, "structure_from_learned_potential": {"lattice_angstrom": [[9.228, 5.328, 0.0], [-9.228, 5.328, 0.0], [0.0, 0.0, 46.196]], "sites_fractional": [["Si", 0.995, 0.5005, 0.5944], ["Si", 0.1639, 0.8328, 0.5945], ["Si", 0.0029, 0.0052, 0.593], ["Si", 0.1707, 0.3376, 0.5936], ["Si", 0.332, 0.6695, 0.5934], ["Si", 0.331, 0.1656, 0.593], ["Si", 0.4976, 0.5018, 0.5925], ["Si", 0.6675, 0.835, 0.593], ["Si", 0.498, 0.0003, 0.5935], ["Si", 0.6671, 0.3358, 0.5918], ["Si", 0.8298, 0.6645, 0.5947], ["Si", 0.8352, 0.1684, 0.5916], ["C", 0.1638, 0.6666, 0.5804], ["C", 0.3306, 0.9988, 0.5798], ["C", 0.1675, 0.1702, 0.5791], ["C", 0.3333, 0.5039, 0.5794], ["C", 0.4999, 0.8344, 0.5798], ["C", 0.4987, 0.3341, 0.5797], ["C", 0.666, 0.6672, 0.5799], ["C", 0.8343, 0.0013, 0.5791], ["C", 0.6664, 0.1675, 0.5796], ["C", 0.8323, 0.5018, 0.579], ["C", 0.9977, 0.8336, 0.581], ["C", 0.0022, 0.3369, 0.5803], ["Si", 0.1659, 0.6666, 0.5392], ["Si", 0.3324, 0.9993, 0.539], ["Si", 0.1667, 0.1673, 0.5386], ["Si", 0.3332, 0.5007, 0.5387], ["Si", 0.4998, 0.8333, 0.5389], ["Si", 0.4996, 0.3335, 0.5387], ["Si", 0.6668, 0.6667, 0.5389], ["Si", 0.8336, 0.0001, 0.5385], ["Si", 0.6664, 0.1666, 0.5387], ["Si", 0.8335, 0.5007, 0.5387], ["Si", 0.9996, 0.8331, 0.5394], ["Si", 0.0008, 0.3344, 0.539], ["C", 0.1667, 0.5, 0.5252], ["C", 0.3333, 0.8333, 0.5252], ["C", 0.1667, 1.0, 0.5252], ["C", 0.3333, 0.3333, 0.5252], ["C", 0.5, 0.6667, 0.5252], ["C", 0.5, 0.1667, 0.5252], ["C", 0.6667, 0.5, 0.5252], ["C", 0.8333, 0.8333, 0.5252], ["C", 0.6667, 1.0, 0.5252], ["C", 0.8333, 0.3333, 0.5252], ["C", 0.0, 0.6667, 0.5252], ["C", 0.0, 0.1667, 0.5252], ["Si", 0.1667, 0.5, 0.4842], ["Si", 0.3333, 0.8333, 0.4842], ["Si", 0.1667, 1.0, 0.4842], ["Si", 0.3333, 0.3333, 0.4842], ["Si", 0.5, 0.6667, 0.4842], ["Si", 0.5, 0.1667, 0.4842], ["Si", 0.6667, 0.5, 0.4842], ["Si", 0.8333, 0.8333, 0.4842], ["Si", 0.6667, 1.0, 0.4842], ["Si", 0.8333, 0.3333, 0.4842], ["Si", 0.0, 0.6667, 0.4842], ["Si", 0.0, 0.1667, 0.4842], ["C", 0.1667, 0.6667, 0.4706], ["C", 0.3333, 0.0, 0.4706], ["C", 0.1667, 0.1667, 0.4706], ["C", 0.3333, 0.5, 0.4706], ["C", 0.5, 0.8333, 0.4706], ["C", 0.5, 0.3333, 0.4706], ["C", 0.6667, 0.6667, 0.4706], ["C", 0.8333, 0.0, 0.4706], ["C", 0.6667, 0.1667, 0.4706], ["C", 0.8333, 0.5, 0.4706], ["C", 0.0, 0.8333, 0.4706], ["C", 0.0, 0.3333, 0.4706], ["Si", 0.1667, 0.6667, 0.4297], ["Si", 0.3333, 0.0, 0.4297], ["Si", 0.1667, 0.1667, 0.4297], ["Si", 0.3333, 0.5, 0.4297], ["Si", 0.5, 0.8333, 0.4297], ["Si", 0.5, 0.3333, 0.4297], ["Si", 0.6667, 0.6667, 0.4297], ["Si", 0.8333, 0.0, 0.4297], ["Si", 0.6667, 0.1667, 0.4297], ["Si", 0.8333, 0.5, 0.4297], ["Si", 0.0, 0.8333, 0.4297], ["Si", 0.0, 0.3333, 0.4297], ["C", 1.0, 0.5, 0.4162], ["C", 0.1667, 0.8333, 0.4162], ["C", 0.0, 0.0, 0.4162], ["C", 0.1667, 0.3333, 0.4162], ["C", 0.3333, 0.6667, 0.4162], ["C", 0.3333, 0.1667, 0.4162], ["C", 0.5, 0.5, 0.4162], ["C", 0.6667, 0.8333, 0.4162], ["C", 0.5, 1.0, 0.4162], ["C", 0.6667, 0.3333, 0.4162], ["C", 0.8333, 0.6667, 0.4162], ["C", 0.8333, 0.1667, 0.4162], ["Si", 1.0, 0.5, 0.3752], ["Si", 0.1667, 0.8333, 0.3752], ["Si", 0.0, 0.0, 0.3752], ["Si", 0.1667, 0.3333, 0.3752], ["Si", 0.3333, 0.6667, 0.3752], ["Si", 0.3333, 0.1667, 0.3752], ["Si", 0.5, 0.5, 0.3752], ["Si", 0.6667, 0.8333, 0.3752], ["Si", 0.5, 1.0, 0.3752], ["Si", 0.6667, 0.3333, 0.3752], ["Si", 0.8333, 0.6667, 0.3752], ["Si", 0.8333, 0.1667, 0.3752], ["C", 0.1667, 0.6667, 0.3615], ["C", 0.3333, 0.0, 0.3615], ["C", 0.1667, 0.1667, 0.3615], ["C", 0.3333, 0.5, 0.3615], ["C", 0.5, 0.8333, 0.3615], ["C", 0.5, 0.3333, 0.3615], ["C", 0.6667, 0.6667, 0.3615], ["C", 0.8333, 0.0, 0.3615], ["C", 0.6667, 0.1667, 0.3615], ["C", 0.8333, 0.5, 0.3615], ["C", 0.0, 0.8333, 0.3615], ["C", 0.0, 0.3333, 0.3615], ["H", 0.1667, 0.6667, 0.3384], ["H", 0.3333, 0.0, 0.3384], ["H", 0.1667, 0.1667, 0.3384], ["H", 0.3333, 0.5, 0.3384], ["H", 0.5, 0.8333, 0.3384], ["H", 0.5, 0.3333, 0.3384], ["H", 0.6667, 0.6667, 0.3384], ["H", 0.8333, 0.0, 0.3384], ["H", 0.6667, 0.1667, 0.3384], ["H", 0.8333, 0.5, 0.3384], ["H", 0.0, 0.8333, 0.3384], ["H", 0.0, 0.3333, 0.3384], ["Si", 0.0043, 0.5049, 0.9981], ["Si", 0.1695, 0.8391, 0.9991], ["Si", 0.0019, 0.0083, 0.9986], ["Si", 0.1695, 0.3418, 0.0015], ["Si", 0.3341, 0.6706, 0.9991], ["Si", 0.3335, 0.1716, 0.0004], ["Si", 0.5006, 0.5036, 0.0004], ["Si", 0.6673, 0.8376, 0.0002], ["Si", 0.4991, 0.0076, 0.999], ["Si", 0.6683, 0.3385, 0.9997], ["Si", 0.8338, 0.6741, 0.9997], ["Si", 0.8333, 0.1716, 0.9987], ["C", 0.1679, 0.6713, 0.013], ["C", 0.3333, 0.0049, 0.014], ["C", 0.1669, 0.1716, 0.0135], ["C", 0.3362, 0.5065, 0.0142], ["C", 0.5001, 0.8389, 0.0124], ["C", 0.5008, 0.3363, 0.0138], ["C", 0.6672, 0.6707, 0.0141], ["C", 0.8352, 0.0061, 0.0129], ["C", 0.6684, 0.1713, 0.0128], ["C", 0.8368, 0.5065, 0.0124], ["C", 0.0016, 0.8401, 0.0123], ["C", 0.9989, 0.3366, 0.0132], ["Si", 0.1668, 0.6674, 0.0539], ["Si", 0.3333, 0.0007, 0.0544], ["Si", 0.1664, 0.167, 0.0544], ["Si", 0.3341, 0.5015, 0.0547], ["Si", 0.4996, 0.8342, 0.0538], ["Si", 0.5001, 0.3336, 0.0545], ["Si", 0.6667, 0.6672, 0.0545], ["Si", 0.834, 0.0015, 0.0541], ["Si", 0.6671, 0.1673, 0.054], ["Si", 0.8343, 0.5014, 0.0538], ["Si", 0.0003, 0.8346, 0.0539], ["Si", 0.9991, 0.3337, 0.0542], ["C", 0.1667, 0.5, 0.068], ["C", 0.3333, 0.8333, 0.068], ["C", 0.1667, 1.0, 0.068], ["C", 0.3333, 0.3333, 0.068], ["C", 0.5, 0.6667, 0.068], ["C", 0.5, 0.1667, 0.068], ["C", 0.6667, 0.5, 0.068], ["C", 0.8333, 0.8333, 0.068], ["C", 0.6667, 1.0, 0.068], ["C", 0.8333, 0.3333, 0.068], ["C", 0.0, 0.6667, 0.068], ["C", 0.0, 0.1667, 0.068], ["Si", 0.1667, 0.5, 0.109], ["Si", 0.3333, 0.8333, 0.109], ["Si", 0.1667, 1.0, 0.109], ["Si", 0.3333, 0.3333, 0.109], ["Si", 0.5, 0.6667, 0.109], ["Si", 0.5, 0.1667, 0.109], ["Si", 0.6667, 0.5, 0.109], ["Si", 0.8333, 0.8333, 0.109], ["Si", 0.6667, 1.0, 0.109], ["Si", 0.8333, 0.3333, 0.109], ["Si", 0.0, 0.6667, 0.109], ["Si", 0.0, 0.1667, 0.109], ["C", 0.1667, 0.6667, 0.1227], ["C", 0.3333, 0.0, 0.1227], ["C", 0.1667, 0.1667, 0.1227], ["C", 0.3333, 0.5, 0.1227], ["C", 0.5, 0.8333, 0.1227], ["C", 0.5, 0.3333, 0.1227], ["C", 0.6667, 0.6667, 0.1227], ["C", 0.8333, 0.0, 0.1227], ["C", 0.6667, 0.1667, 0.1227], ["C", 0.8333, 0.5, 0.1227], ["C", 0.0, 0.8333, 0.1227], ["C", 0.0, 0.3333, 0.1227], ["Si", 0.1667, 0.6667, 0.1635], ["Si", 0.3333, 0.0, 0.1635], ["Si", 0.1667, 0.1667, 0.1635], ["Si", 0.3333, 0.5, 0.1635], ["Si", 0.5, 0.8333, 0.1635], ["Si", 0.5, 0.3333, 0.1635], ["Si", 0.6667, 0.6667, 0.1635], ["Si", 0.8333, 0.0, 0.1635], ["Si", 0.6667, 0.1667, 0.1635], ["Si", 0.8333, 0.5, 0.1635], ["Si", 0.0, 0.8333, 0.1635], ["Si", 0.0, 0.3333, 0.1635], ["C", 1.0, 0.5, 0.177], ["C", 0.1667, 0.8333, 0.177], ["C", 0.0, 0.0, 0.177], ["C", 0.1667, 0.3333, 0.177], ["C", 0.3333, 0.6667, 0.177], ["C", 0.3333, 0.1667, 0.177], ["C", 0.5, 0.5, 0.177], ["C", 0.6667, 0.8333, 0.177], ["C", 0.5, 1.0, 0.177], ["C", 0.6667, 0.3333, 0.177], ["C", 0.8333, 0.6667, 0.177], ["C", 0.8333, 0.1667, 0.177], ["Si", 1.0, 0.5, 0.218], ["Si", 0.1667, 0.8333, 0.218], ["Si", 0.0, 0.0, 0.218], ["Si", 0.1667, 0.3333, 0.218], ["Si", 0.3333, 0.6667, 0.218], ["Si", 0.3333, 0.1667, 0.218], ["Si", 0.5, 0.5, 0.218], ["Si", 0.6667, 0.8333, 0.218], ["Si", 0.5, 1.0, 0.218], ["Si", 0.6667, 0.3333, 0.218], ["Si", 0.8333, 0.6667, 0.218], ["Si", 0.8333, 0.1667, 0.218], ["C", 0.1667, 0.6667, 0.2317], ["C", 0.3333, 0.0, 0.2317], ["C", 0.1667, 0.1667, 0.2317], ["C", 0.3333, 0.5, 0.2317], ["C", 0.5, 0.8333, 0.2317], ["C", 0.5, 0.3333, 0.2317], ["C", 0.6667, 0.6667, 0.2317], ["C", 0.8333, 0.0, 0.2317], ["C", 0.6667, 0.1667, 0.2317], ["C", 0.8333, 0.5, 0.2317], ["C", 0.0, 0.8333, 0.2317], ["C", 0.0, 0.3333, 0.2317], ["H", 0.1667, 0.6667, 0.2548], ["H", 0.3333, 0.0, 0.2548], ["H", 0.1667, 0.1667, 0.2548], ["H", 0.3333, 0.5, 0.2548], ["H", 0.5, 0.8333, 0.2548], ["H", 0.5, 0.3333, 0.2548], ["H", 0.6667, 0.6667, 0.2548], ["H", 0.8333, 0.0, 0.2548], ["H", 0.6667, 0.1667, 0.2548], ["H", 0.8333, 0.5, 0.2548], ["H", 0.0, 0.8333, 0.2548], ["H", 0.0, 0.3333, 0.2548], ["O", 0.944, 0.4296, 0.6828], ["Zr", 0.2157, 0.2117, 0.658], ["O", 0.7939, 0.5398, 0.7876], ["O", 0.0098, 0.2797, 0.9219], ["O", 0.7783, 0.901, 0.6947], ["O", 0.0588, 0.5579, 0.7429], ["O", 0.2629, 0.0553, 0.8269], ["O", 0.671, 0.3405, 0.6276], ["O", 0.1865, 0.2416, 0.7863], ["O", 0.1805, 0.8513, 0.9638], ["O", 0.9104, 0.8524, 0.7423], ["O", 0.5388, 0.7008, 0.8588], ["O", 0.6067, 0.0165, 0.743], ["Zr", 0.3288, 0.9969, 0.9373], ["O", 0.6521, 0.7342, 0.7956], ["Zr", 0.8152, 0.8499, 0.9355], ["O", 0.6005, 0.2649, 0.7422], ["O", 0.4448, 0.9838, 0.7867], ["Zr", 0.5576, 0.8426, 0.7726], ["O", 0.7855, 0.5553, 0.6852], ["O", 0.1788, 0.3535, 0.9665], ["Zr", 0.1819, 0.5255, 0.9353], ["O", 0.9067, 0.3079, 0.7977], ["O", 0.4861, 0.9931, 0.6283], ["Zr", 0.3394, 0.859, 0.6589], ["Zr", 0.4803, 0.5881, 0.8223], ["Zr", 0.8349, 0.9975, 0.6539], ["O", 0.3214, 0.1695, 0.9644], ["O", 0.8212, 0.6476, 0.6301], ["O", 0.8434, 0.5411, 0.9067], ["O", 0.2282, 0.0721, 0.6913], ["Zr", 0.4571, 0.5355, 0.8927], ["Zr", 0.6911, 0.3442, 0.8824], ["O", 0.0212, 0.722, 0.8683], ["P", 0.2302, 0.3031, 0.7556], ["O", 0.3413, 0.7909, 0.7511], ["O", 0.3095, 0.0177, 0.744], ["Zr", 0.0602, 0.4131, 0.7154], ["O", 0.8394, 0.1685, 0.6275], ["Zr", 0.6117, 0.4532, 0.6591], ["O", 0.3796, 0.3255, 0.7465], ["Zr", 0.4847, 0.0815, 0.8299], ["O", 0.8253, 0.1711, 0.9622], ["Zr", 0.6623, 0.5014, 0.9406], ["O", 0.7331, 0.03, 0.7909], ["O", 0.3565, 0.6558, 0.9005], ["O", 0.0201, 0.1305, 0.6792], ["Zr", 0.8409, 0.1461, 0.8289], ["O", 0.9705, 0.8086, 0.9139], ["Zr", 0.3841, 0.5682, 0.6615], ["O", 0.0635, 0.6058, 0.8148], ["Zr", 0.1222, 0.8185, 0.8312], ["O", 0.4922, 0.503, 0.6283], ["O", 0.7297, 0.0905, 0.6765], ["Zr", 0.7873, 0.2841, 0.6583], ["O", 0.6389, 0.2634, 0.8008], ["O", 0.1786, 0.8198, 0.7823], ["O", 0.5125, 0.2098, 0.8609], ["O", 0.8111, 0.0277, 0.9171], ["P", 0.8469, 0.1801, 0.9285], ["O", 0.236, 0.0907, 0.9128], ["O", 0.0312, 0.1612, 0.838], ["O", 0.6181, 0.278, 0.6803], ["Zr", 0.845, 0.4461, 0.8213], ["Zr", 0.2372, 0.2306, 0.8284], ["O", 0.6831, 0.8458, 0.6282], ["Zr", 0.9829, 0.654, 0.6621], ["O", 0.332, 0.861, 0.8448], ["O", 0.01, 0.0252, 0.6285], ["O", 0.1931, 0.3477, 0.6291], ["O", 0.973, 0.495, 0.6296], ["O", 0.1663, 0.7172, 0.6813], ["Zr", 0.7452, 0.6988, 0.709], ["O", 0.5952, 0.7746, 0.7358], ["O", 0.0215, 0.5007, 0.9631], ["Zr", 0.4433, 0.1771, 0.7075], ["O", 0.3248, 0.6575, 0.9636], ["Zr", 0.4544, 0.8415, 0.876], ["O", 0.1585, 0.8202, 0.6303], ["O", 0.4896, 0.0233, 0.9643], ["O", 0.6769, 0.5782, 0.7455], ["O", 0.7392, 0.4886, 0.8505], ["O", 0.6818, 0.843, 0.9654], ["P", 0.9891, 0.6858, 0.9016], ["O", 0.1178, 0.1989, 0.7341], ["O", 0.55, 0.3981, 0.9043], ["O", 0.3205, 0.1618, 0.6281], ["Zr", 0.5977, 0.9255, 0.7053], ["O", 0.0026, 0.0205, 0.9621], ["Zr", 0.7425, 0.2012, 0.7645], ["O", 0.8236, 0.6832, 0.9637], ["O", 0.5776, 0.6103, 0.6803], ["O", 0.4497, 0.7678, 0.6787], ["O", 0.8279, 0.2979, 0.8527], ["O", 0.2242, 0.4371, 0.6864], ["Zr", 0.1792, 0.2035, 0.9365], ["O", 0.332, 0.6743, 0.6293], ["O", 0.5093, 0.5002, 0.9652], ["O", 0.9592, 0.8183, 0.6855], ["Zr", 0.8316, 0.7418, 0.7794], ["O", 0.8876, 0.2548, 0.7342], ["O", 0.6213, 0.011, 0.8464], ["Zr", 0.583, 0.3983, 0.7707], ["O", 0.378, 0.6646, 0.7975], ["O", 0.6506, 0.6758, 0.9153], ["P", 0.319, 0.9144, 0.7646], ["O", 0.964, 0.8337, 0.812], ["O", 0.7544, 0.2317, 0.9132], ["Zr", 0.0337, 0.9992, 0.7098], ["O", 0.2206, 0.4446, 0.7543], ["O", 0.4465, 0.0007, 0.6926], ["O", 0.1128, 0.6662, 0.9129], ["O", 0.4296, 0.9559, 0.9046], ["O", 0.4578, 0.404, 0.8037], ["O", 0.3481, 0.4202, 0.8521], ["Zr", 0.1731, 0.6065, 0.7775], ["O", 0.4124, 0.3291, 0.6785], ["O", 0.282, 0.4006, 0.9159], ["O", 0.6711, 0.3519, 0.9645]]}, "structure_after_r2scan": {"lattice_angstrom": [[9.228, 5.328, 0.0], [-9.228, 5.328, 0.0], [0.0, 0.0, 46.196]], "sites_fractional": [["Si", 0.9939, 0.4967, 0.5946], ["Si", 0.1635, 0.8306, 0.594], ["Si", 0.0026, 0.0024, 0.593], ["Si", 0.1705, 0.3346, 0.5941], ["Si", 0.3311, 0.666, 0.593], ["Si", 0.331, 0.1637, 0.5933], ["Si", 0.4981, 0.4984, 0.5925], ["Si", 0.6652, 0.8307, 0.5927], ["Si", 0.4965, 0.997, 0.5939], ["Si", 0.667, 0.333, 0.5921], ["Si", 0.8315, 0.6649, 0.5937], ["Si", 0.8338, 0.1647, 0.5921], ["C", 0.163, 0.6637, 0.5805], ["C", 0.3306, 0.9974, 0.58], ["C", 0.1673, 0.1679, 0.5795], ["C", 0.3331, 0.5007, 0.5797], ["C", 0.4988, 0.8319, 0.5798], ["C", 0.4987, 0.3314, 0.5799], ["C", 0.6652, 0.6645, 0.5797], ["C", 0.8334, 0.9984, 0.5794], ["C", 0.6656, 0.1646, 0.58], ["C", 0.832, 0.4993, 0.5791], ["C", 0.999, 0.8333, 0.5804], ["C", 0.0014, 0.3334, 0.5808], ["Si", 0.1656, 0.6659, 0.5392], ["Si", 0.3324, 0.9992, 0.539], ["Si", 0.1667, 0.1669, 0.5387], ["Si", 0.3332, 0.5002, 0.5387], ["Si", 0.4996, 0.833, 0.5389], ["Si", 0.4997, 0.3329, 0.5387], ["Si", 0.6664, 0.6661, 0.5388], ["Si", 0.8335, 0.9996, 0.5386], ["Si", 0.6662, 0.166, 0.5388], ["Si", 0.8333, 0.5001, 0.5387], ["Si", 1.0, 0.8334, 0.5391], ["Si", 0.0007, 0.3338, 0.5392], ["C", 0.1667, 0.5, 0.5252], ["C", 0.3333, 0.8333, 0.5252], ["C", 0.1667, 1.0, 0.5252], ["C", 0.3333, 0.3333, 0.5252], ["C", 0.5, 0.6667, 0.5252], ["C", 0.5, 0.1667, 0.5252], ["C", 0.6667, 0.5, 0.5252], ["C", 0.8333, 0.8333, 0.5252], ["C", 0.6667, 1.0, 0.5252], ["C", 0.8333, 0.3333, 0.5252], ["C", 0.0, 0.6667, 0.5252], ["C", 0.0, 0.1667, 0.5252], ["Si", 0.1667, 0.5, 0.4842], ["Si", 0.3333, 0.8333, 0.4842], ["Si", 0.1667, 1.0, 0.4842], ["Si", 0.3333, 0.3333, 0.4842], ["Si", 0.5, 0.6667, 0.4842], ["Si", 0.5, 0.1667, 0.4842], ["Si", 0.6667, 0.5, 0.4842], ["Si", 0.8333, 0.8333, 0.4842], ["Si", 0.6667, 1.0, 0.4842], ["Si", 0.8333, 0.3333, 0.4842], ["Si", 0.0, 0.6667, 0.4842], ["Si", 0.0, 0.1667, 0.4842], ["C", 0.1667, 0.6667, 0.4706], ["C", 0.3333, 0.0, 0.4706], ["C", 0.1667, 0.1667, 0.4706], ["C", 0.3333, 0.5, 0.4706], ["C", 0.5, 0.8333, 0.4706], ["C", 0.5, 0.3333, 0.4706], ["C", 0.6667, 0.6667, 0.4706], ["C", 0.8333, 0.0, 0.4706], ["C", 0.6667, 0.1667, 0.4706], ["C", 0.8333, 0.5, 0.4706], ["C", 0.0, 0.8333, 0.4706], ["C", 0.0, 0.3333, 0.4706], ["Si", 0.1667, 0.6667, 0.4297], ["Si", 0.3333, 0.0, 0.4297], ["Si", 0.1667, 0.1667, 0.4297], ["Si", 0.3333, 0.5, 0.4297], ["Si", 0.5, 0.8333, 0.4297], ["Si", 0.5, 0.3333, 0.4297], ["Si", 0.6667, 0.6667, 0.4297], ["Si", 0.8333, 0.0, 0.4297], ["Si", 0.6667, 0.1667, 0.4297], ["Si", 0.8333, 0.5, 0.4297], ["Si", 0.0, 0.8333, 0.4297], ["Si", 0.0, 0.3333, 0.4297], ["C", 1.0, 0.5, 0.4162], ["C", 0.1667, 0.8333, 0.4162], ["C", 0.0, 0.0, 0.4162], ["C", 0.1667, 0.3333, 0.4162], ["C", 0.3333, 0.6667, 0.4162], ["C", 0.3333, 0.1667, 0.4162], ["C", 0.5, 0.5, 0.4162], ["C", 0.6667, 0.8333, 0.4162], ["C", 0.5, 1.0, 0.4162], ["C", 0.6667, 0.3333, 0.4162], ["C", 0.8333, 0.6667, 0.4162], ["C", 0.8333, 0.1667, 0.4162], ["Si", 1.0, 0.5, 0.3752], ["Si", 0.1667, 0.8333, 0.3752], ["Si", 0.0, 0.0, 0.3752], ["Si", 0.1667, 0.3333, 0.3752], ["Si", 0.3333, 0.6667, 0.3752], ["Si", 0.3333, 0.1667, 0.3752], ["Si", 0.5, 0.5, 0.3752], ["Si", 0.6667, 0.8333, 0.3752], ["Si", 0.5, 1.0, 0.3752], ["Si", 0.6667, 0.3333, 0.3752], ["Si", 0.8333, 0.6667, 0.3752], ["Si", 0.8333, 0.1667, 0.3752], ["C", 0.1667, 0.6667, 0.3615], ["C", 0.3333, 0.0, 0.3615], ["C", 0.1667, 0.1667, 0.3615], ["C", 0.3333, 0.5, 0.3615], ["C", 0.5, 0.8333, 0.3615], ["C", 0.5, 0.3333, 0.3615], ["C", 0.6667, 0.6667, 0.3615], ["C", 0.8333, 0.0, 0.3615], ["C", 0.6667, 0.1667, 0.3615], ["C", 0.8333, 0.5, 0.3615], ["C", 0.0, 0.8333, 0.3615], ["C", 0.0, 0.3333, 0.3615], ["H", 0.1667, 0.6667, 0.3384], ["H", 0.3333, 0.0, 0.3384], ["H", 0.1667, 0.1667, 0.3384], ["H", 0.3333, 0.5, 0.3384], ["H", 0.5, 0.8333, 0.3384], ["H", 0.5, 0.3333, 0.3384], ["H", 0.6667, 0.6667, 0.3384], ["H", 0.8333, 0.0, 0.3384], ["H", 0.6667, 0.1667, 0.3384], ["H", 0.8333, 0.5, 0.3384], ["H", 0.0, 0.8333, 0.3384], ["H", 0.0, 0.3333, 0.3384], ["Si", 0.004, 0.5001, 0.9986], ["Si", 0.1685, 0.8341, 0.9996], ["Si", 0.0004, 0.0026, 0.999], ["Si", 0.1689, 0.3367, 0.0017], ["Si", 0.3336, 0.6661, 0.9995], ["Si", 0.333, 0.1666, 0.0007], ["Si", 0.5008, 0.4989, 0.0005], ["Si", 0.6669, 0.833, 0.0004], ["Si", 0.4987, 0.003, 0.9993], ["Si", 0.6679, 0.3335, 0.0004], ["Si", 0.8329, 0.6686, 0.0002], ["Si", 0.8327, 0.1667, 0.9992], ["C", 0.1676, 0.6673, 0.0132], ["C", 0.3328, 0.0007, 0.0141], ["C", 0.1662, 0.1672, 0.0135], ["C", 0.3361, 0.5022, 0.0141], ["C", 0.5001, 0.8349, 0.0124], ["C", 0.5002, 0.332, 0.0139], ["C", 0.6666, 0.6666, 0.0141], ["C", 0.8342, 0.0018, 0.013], ["C", 0.6679, 0.167, 0.013], ["C", 0.8365, 0.5022, 0.0126], ["C", 0.0007, 0.8354, 0.0124], ["C", 0.9986, 0.3322, 0.0133], ["Si", 0.1667, 0.6667, 0.0541], ["Si", 0.3332, 1.0, 0.0545], ["Si", 0.1662, 0.1662, 0.0545], ["Si", 0.3342, 0.5008, 0.0546], ["Si", 0.4996, 0.8334, 0.0539], ["Si", 0.4998, 0.3328, 0.0545], ["Si", 0.6664, 0.6664, 0.0546], ["Si", 0.8338, 0.0007, 0.0542], ["Si", 0.6669, 0.1665, 0.0542], ["Si", 0.8344, 0.5006, 0.054], ["Si", 0.0001, 0.8338, 0.054], ["Si", 0.9991, 0.3328, 0.0543], ["C", 0.1667, 0.5, 0.068], ["C", 0.3333, 0.8333, 0.068], ["C", 0.1667, 1.0, 0.068], ["C", 0.3333, 0.3333, 0.068], ["C", 0.5, 0.6667, 0.068], ["C", 0.5, 0.1667, 0.068], ["C", 0.6667, 0.5, 0.068], ["C", 0.8333, 0.8333, 0.068], ["C", 0.6667, 1.0, 0.068], ["C", 0.8333, 0.3333, 0.068], ["C", 0.0, 0.6667, 0.068], ["C", 0.0, 0.1667, 0.068], ["Si", 0.1667, 0.5, 0.109], ["Si", 0.3333, 0.8333, 0.109], ["Si", 0.1667, 1.0, 0.109], ["Si", 0.3333, 0.3333, 0.109], ["Si", 0.5, 0.6667, 0.109], ["Si", 0.5, 0.1667, 0.109], ["Si", 0.6667, 0.5, 0.109], ["Si", 0.8333, 0.8333, 0.109], ["Si", 0.6667, 1.0, 0.109], ["Si", 0.8333, 0.3333, 0.109], ["Si", 0.0, 0.6667, 0.109], ["Si", 0.0, 0.1667, 0.109], ["C", 0.1667, 0.6667, 0.1227], ["C", 0.3333, 0.0, 0.1227], ["C", 0.1667, 0.1667, 0.1227], ["C", 0.3333, 0.5, 0.1227], ["C", 0.5, 0.8333, 0.1227], ["C", 0.5, 0.3333, 0.1227], ["C", 0.6667, 0.6667, 0.1227], ["C", 0.8333, 0.0, 0.1227], ["C", 0.6667, 0.1667, 0.1227], ["C", 0.8333, 0.5, 0.1227], ["C", 0.0, 0.8333, 0.1227], ["C", 0.0, 0.3333, 0.1227], ["Si", 0.1667, 0.6667, 0.1635], ["Si", 0.3333, 0.0, 0.1635], ["Si", 0.1667, 0.1667, 0.1635], ["Si", 0.3333, 0.5, 0.1635], ["Si", 0.5, 0.8333, 0.1635], ["Si", 0.5, 0.3333, 0.1635], ["Si", 0.6667, 0.6667, 0.1635], ["Si", 0.8333, 0.0, 0.1635], ["Si", 0.6667, 0.1667, 0.1635], ["Si", 0.8333, 0.5, 0.1635], ["Si", 0.0, 0.8333, 0.1635], ["Si", 0.0, 0.3333, 0.1635], ["C", 1.0, 0.5, 0.177], ["C", 0.1667, 0.8333, 0.177], ["C", 0.0, 0.0, 0.177], ["C", 0.1667, 0.3333, 0.177], ["C", 0.3333, 0.6667, 0.177], ["C", 0.3333, 0.1667, 0.177], ["C", 0.5, 0.5, 0.177], ["C", 0.6667, 0.8333, 0.177], ["C", 0.5, 1.0, 0.177], ["C", 0.6667, 0.3333, 0.177], ["C", 0.8333, 0.6667, 0.177], ["C", 0.8333, 0.1667, 0.177], ["Si", 1.0, 0.5, 0.218], ["Si", 0.1667, 0.8333, 0.218], ["Si", 0.0, 0.0, 0.218], ["Si", 0.1667, 0.3333, 0.218], ["Si", 0.3333, 0.6667, 0.218], ["Si", 0.3333, 0.1667, 0.218], ["Si", 0.5, 0.5, 0.218], ["Si", 0.6667, 0.8333, 0.218], ["Si", 0.5, 1.0, 0.218], ["Si", 0.6667, 0.3333, 0.218], ["Si", 0.8333, 0.6667, 0.218], ["Si", 0.8333, 0.1667, 0.218], ["C", 0.1667, 0.6667, 0.2317], ["C", 0.3333, 0.0, 0.2317], ["C", 0.1667, 0.1667, 0.2317], ["C", 0.3333, 0.5, 0.2317], ["C", 0.5, 0.8333, 0.2317], ["C", 0.5, 0.3333, 0.2317], ["C", 0.6667, 0.6667, 0.2317], ["C", 0.8333, 0.0, 0.2317], ["C", 0.6667, 0.1667, 0.2317], ["C", 0.8333, 0.5, 0.2317], ["C", 0.0, 0.8333, 0.2317], ["C", 0.0, 0.3333, 0.2317], ["H", 0.1667, 0.6667, 0.2548], ["H", 0.3333, 0.0, 0.2548], ["H", 0.1667, 0.1667, 0.2548], ["H", 0.3333, 0.5, 0.2548], ["H", 0.5, 0.8333, 0.2548], ["H", 0.5, 0.3333, 0.2548], ["H", 0.6667, 0.6667, 0.2548], ["H", 0.8333, 0.0, 0.2548], ["H", 0.6667, 0.1667, 0.2548], ["H", 0.8333, 0.5, 0.2548], ["H", 0.0, 0.8333, 0.2548], ["H", 0.0, 0.3333, 0.2548], ["O", 0.9386, 0.3805, 0.6848], ["Zr", 0.2052, 0.1965, 0.6588], ["O", 0.7949, 0.5063, 0.7869], ["O", 0.0075, 0.2684, 0.9223], ["O", 0.7719, 0.8764, 0.6935], ["O", 0.0535, 0.5057, 0.7434], ["O", 0.2621, 0.0233, 0.8273], ["O", 0.6698, 0.3333, 0.628], ["O", 0.1851, 0.1974, 0.7862], ["O", 0.178, 0.8427, 0.9642], ["O", 0.9011, 0.8283, 0.7424], ["O", 0.535, 0.6724, 0.8585], ["O", 0.5971, 0.9779, 0.7436], ["Zr", 0.3268, 0.9827, 0.9376], ["O", 0.6515, 0.6989, 0.7949], ["Zr", 0.8133, 0.8364, 0.9359], ["O", 0.594, 0.2276, 0.7428], ["O", 0.4375, 0.9493, 0.7871], ["Zr", 0.5538, 0.806, 0.772], ["O", 0.7782, 0.5254, 0.6819], ["O", 0.1783, 0.3449, 0.9665], ["Zr", 0.1816, 0.5127, 0.9367], ["O", 0.9007, 0.2687, 0.7981], ["O", 0.4829, 0.9858, 0.6289], ["Zr", 0.3323, 0.8402, 0.658], ["Zr", 0.4814, 0.5578, 0.8223], ["Zr", 0.8273, 0.984, 0.6532], ["O", 0.32, 0.1596, 0.9646], ["O", 0.8318, 0.6595, 0.6289], ["O", 0.8443, 0.5237, 0.9063], ["O", 0.2132, 0.0453, 0.6915], ["Zr", 0.456, 0.5144, 0.8928], ["Zr", 0.6897, 0.3241, 0.8822], ["O", 0.0225, 0.7029, 0.8684], ["P", 0.2318, 0.27, 0.7566], ["O", 0.3369, 0.7562, 0.7512], ["O", 0.3016, 0.9822, 0.7445], ["Zr", 0.0532, 0.3586, 0.7156], ["O", 0.8346, 0.1586, 0.6281], ["Zr", 0.5903, 0.4195, 0.6596], ["O", 0.3774, 0.2862, 0.7464], ["Zr", 0.4825, 0.053, 0.83], ["O", 0.8238, 0.1616, 0.9626], ["Zr", 0.6636, 0.4894, 0.941], ["O", 0.7218, 0.992, 0.792], ["O", 0.3572, 0.6362, 0.901], ["O", 0.0091, 0.1152, 0.6806], ["Zr", 0.8383, 0.1126, 0.8297], ["O", 0.9685, 0.7911, 0.9137], ["Zr", 0.3744, 0.5486, 0.6602], ["O", 0.0641, 0.5706, 0.815], ["Zr", 0.1222, 0.7866, 0.8308], ["O", 0.4916, 0.4934, 0.6285], ["O", 0.7169, 0.0663, 0.6766], ["Zr", 0.7768, 0.2646, 0.6596], ["O", 0.6358, 0.2322, 0.8009], ["O", 0.1726, 0.7822, 0.7819], ["O", 0.5121, 0.1866, 0.8602], ["O", 0.8103, 0.0158, 0.9178], ["P", 0.8457, 0.1678, 0.9291], ["O", 0.2325, 0.0757, 0.9131], ["O", 0.032, 0.1312, 0.8383], ["O", 0.6029, 0.2488, 0.6812], ["Zr", 0.8453, 0.4128, 0.8208], ["Zr", 0.2378, 0.1996, 0.8289], ["O", 0.6751, 0.835, 0.6282], ["Zr", 0.9766, 0.6487, 0.6591], ["O", 0.3306, 0.8329, 0.8452], ["O", 0.0089, 0.0202, 0.6289], ["O", 0.1939, 0.3428, 0.6298], ["O", 0.9711, 0.4888, 0.6301], ["O", 0.1569, 0.6966, 0.6789], ["Zr", 0.7365, 0.67, 0.7082], ["O", 0.5913, 0.7414, 0.7347], ["O", 0.0218, 0.4934, 0.9637], ["Zr", 0.4285, 0.1454, 0.7083], ["O", 0.324, 0.6505, 0.964], ["Zr", 0.4536, 0.8195, 0.8772], ["O", 0.1575, 0.8175, 0.6299], ["O", 0.4879, 0.0147, 0.9644], ["O", 0.6794, 0.5467, 0.7445], ["O", 0.7441, 0.4639, 0.8495], ["O", 0.6817, 0.8337, 0.9654], ["P", 0.9889, 0.6693, 0.9016], ["O", 0.1169, 0.1761, 0.7341], ["O", 0.5535, 0.3815, 0.9042], ["O", 0.3237, 0.1636, 0.6286], ["Zr", 0.5897, 0.8971, 0.7047], ["O", 0.0001, 0.0097, 0.9624], ["Zr", 0.7347, 0.1618, 0.7648], ["O", 0.822, 0.6728, 0.9639], ["O", 0.5649, 0.5811, 0.6809], ["O", 0.4388, 0.7424, 0.679], ["O", 0.8257, 0.2672, 0.8528], ["O", 0.2225, 0.4052, 0.6858], ["Zr", 0.1778, 0.1898, 0.9371], ["O", 0.3292, 0.6661, 0.629], ["O", 0.5119, 0.4919, 0.9652], ["O", 0.9494, 0.7914, 0.6871], ["Zr", 0.8327, 0.7099, 0.7787], ["O", 0.8781, 0.2027, 0.7352], ["O", 0.6189, 0.9851, 0.8475], ["Zr", 0.5833, 0.3666, 0.7705], ["O", 0.3777, 0.6332, 0.7978], ["O", 0.6498, 0.6609, 0.9153], ["P", 0.3137, 0.8794, 0.7647], ["O", 0.9622, 0.7993, 0.8116], ["O", 0.7501, 0.2165, 0.9139], ["Zr", 0.0179, 0.9744, 0.7098], ["O", 0.2299, 0.4139, 0.7568], ["O", 0.436, 0.972, 0.6935], ["O", 0.1136, 0.6531, 0.9135], ["O", 0.4243, 0.935, 0.9047], ["O", 0.4558, 0.3715, 0.8034], ["O", 0.3486, 0.3906, 0.8522], ["Zr", 0.1727, 0.5719, 0.7772], ["O", 0.3995, 0.3002, 0.6805], ["O", 0.2827, 0.3835, 0.9163], ["O", 0.6718, 0.3432, 0.9651]]}, "definitions": "The barrier for holes is the channel's valence edge less the insulator's, and that for electrons is the insulator's conduction edge less the channel's. By our own rule, the glass's valence edge passes over one filled level for every 20 anions, which in oxides usually puts it 0.2 to 0.7 eV under the highest, and with nitrogen can put it further. Its conduction edge passes over up to as many empty levels that are spread over fewer than ten atoms.", "run_times": ["r²SCAN and HSE06 on the channel's crystal (8 atoms): 8 s on 16 vCPUs (Intel Xeon).", "melt, quench and vibrations of the glass with PET-MAD, 6 runs (107 atoms): 3,050 to 3,135 s each on 4 vCPUs (AMD EPYC).", "r²SCAN relaxation of the glass in the DFT code, 6 runs (107 atoms): 244 to 1,217 s each on 16 vCPUs (AMD EPYC, Intel Xeon).", "levels of the glass in the DFT code, once with HSE06 and twice with dielectric-dependent PBE0, 6 runs (107 atoms): 232 to 484 s each on 16 vCPUs (AMD EPYC, Intel Xeon).", "melt and quench of the insulator on the channel with PET-MAD, 10 runs (287 atoms): 834 to 2,010 s each on 16 vCPUs (AMD EPYC, Intel Xeon).", "r²SCAN relaxation of the stack in the DFT code, 10 runs (383 atoms): 207 to 511 s each on 16 vCPUs (AMD EPYC, Intel Xeon)."]}